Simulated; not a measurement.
{"formula": "SrMg2InSi", "space_group": "I4mm", "property": "relaxed structure and formation energy", "method": {"name": "r²SCAN", "program": "dft", "known_error": "On alloys and other crystals with few anions or none in our tests, it missed measured formation enthalpies by 0.05 eV per atom and volumes by 1.5% on average. Its competing phases and elements may have used any of our builds. Put on one zero, their energies agreed within 0.13 meV per atom in nine of ten, but about one magnetic run in fifty ended in another state."}, "notes": ["A learned potential took the relaxation's first steps, and DFT finished it. No distortion of lower symmetry was looked for, except any that an order of spins or orbitals brings, so the crystal may be unstable against one.", "The hull is built from a list of measured and predicted phases of these elements, in the same method. Most of those were relaxed by a learned potential and then loosely by DFT, which in a few left the potential's cell as it was.", "The states at the Fermi level are averaged over about 0.1 eV.", "Our list of phases has no other structure of this formula, so none was compared."], "values": {"formation_energy_eV_per_atom": -0.388, "energy_above_hull_meV_per_atom": 6, "cohesive_energy_eV_per_atom": 2.84, "band_gap_eV": 0.0, "states_at_fermi_level_per_eV_per_atom": 0.23, "unenhanced_sommerfeld_coefficient_mJ_per_K2_per_mol_of_atoms": 0.55, "density_g_per_cm3": 3.69, "volume_Å3_per_atom": 25.11, "magnetic_order": "none", "dimensions_of_bonding": 3, "is_polar": true, "nearest_neighbours_Å": {"In–Si": 2.66, "Mg–Si": 2.76, "Sr–Si": 3.46}, "neighbours": {"Sr": "4 Si at 3.46 Å, 4 In at 3.50 Å and 8 Mg (4 at 3.64 and 4 at 3.94 Å)", "Mg": "2 Si at 2.76 Å, 2 In at 2.92 Å, 4 Mg at 3.22 Å and 4 Sr (2 at 3.64 and 2 at 3.94 Å)", "In": "1 Si at 2.66 Å, 4 Mg at 2.92 Å and 4 Sr at 3.50 Å", "Si": "1 In at 2.66 Å, 4 Mg at 2.76 Å and 4 Sr at 3.46 Å"}, "lowest_mixture_of_other_formulas": [{"formula": "Sr5Mg19Si12", "space_group": "P-62m", "share_of_atoms": 0.514, "formation_energy_eV_per_atom": -0.321, "structure_is_from": "OQMD"}, {"formula": "SrMg2In2", "space_group": "I4/mmm", "share_of_atoms": 0.25, "formation_energy_eV_per_atom": -0.382, "structure_is_from": "the Materials Project"}, {"formula": "SrIn2", "space_group": "P6_3/mmc", "share_of_atoms": 0.15, "formation_energy_eV_per_atom": -0.621, "structure_is_from": "the Materials Project"}, {"formula": "SrMgSi", "space_group": "P4/nmm", "share_of_atoms": 0.086, "formation_energy_eV_per_atom": -0.477, "structure_is_by_analogy": true}], "energy_above_that_mixture_meV_per_atom": 6}, "structure": {"cell": {"a": 4.553, "c": 12.11}, "sites": [["Sr", "2a", 0, 0, 0], ["Mg", "4b", 0, 0.5, 0.2347], ["In", "2a", 0, 0, 0.3859], ["Si", "2a", 0, 0, 0.6054]], "relaxed_in": "r²SCAN", "before_relaxation": {"source": "a calculated one from the Open Quantum Materials Database", "space_group": "I4mm", "cell": {"a": 4.545, "c": 12.18}, "sites": [["Sr", "2a", 0, 0, 0], ["Mg", "4b", 0, 0.5, 0.2341], ["In", "2a", 0, 0, 0.3856], ["Si", "2a", 0, 0, 0.6051]]}}, "notes_on_the_results": {"notes": ["The formation energy is relative to fcc Sr (ferromagnetic in r²SCAN, unlike the real metal; the moments lower that metal by about 8 meV per Sr atom), hcp Mg, tetragonal In and diamond Si.", "No moments survive from a start with parallel spins."]}, "run_times": {"relaxation_and_ground_state": ["The learned potential PET-MAD, first guess at the structure, which DFT may not use (5 atoms): 12 s on 4 vCPUs (Intel Xeon).", "r²SCAN single point, 4 runs (5 atoms): from 7 s (243 k-points, light settings) to 14 s (800 k-points) on 4 vCPUs (AMD EPYC), summing to 41 s.", "r²SCAN relaxation (5 atoms, 288 k-points, 5 steps): 14 s on 4 vCPUs (AMD EPYC).", "r²SCAN single point with band energies (5 atoms, 400 k-points, bands at 153 k-points): 19 s on 4 vCPUs (AMD EPYC).", "Together these used 5.7 vCPU-minutes."]}}